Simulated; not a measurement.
{"formula": "Ca2TiPt3Si4", "space_group": "P-4m2", "property": "plasma frequency and Fermi velocity", "method": {"name": "r²SCAN", "program": "The DFT code and BoltzTraP2 26.3.1", "known_error": "In our tests on 28 metals, its plasma frequencies missed the measured ones by 13% in the median and were mostly too high, most of all in the magnets Fe and FeSn, at 1.7 and 2.6 times the measured."}, "notes": ["BoltzTraP2 interpolated the bands from 288 irreducible k-points. The sums over the Fermi surface are at 300 K, without spin–orbit coupling. The plasma frequency is Drude's, unscreened. All electrons are taken to have one mean free path λ, which isn't calculated. Correlations that make electrons heavier are left out."], "structure": {"cell": {"a": 4.112, "c": 10.502}, "sites": [["Ca", "2g", 0, 0.5, 0.2538], ["Ti", "1a", 0, 0, 0], ["Pt", "1b", 0.5, 0.5, 0], ["Pt", "2g", 0, 0.5, 0.6221], ["Si", "1c", 0.5, 0.5, 0.5], ["Si", "1d", 0, 0, 0.5], ["Si", "2g", 0, 0.5, 0.8575]], "relaxed_in": "r²SCAN", "starting_structure": "a calculated one from the Alexandria database"}, "values": {"plasma_frequency_eV": 3.66, "rms_fermi_velocity_1e5_m_per_s": 4.88, "resistivity_times_mean_free_path_1e-16_ohm_m2": 18.7, "lowest_plasma_frequency_eV": 1.89, "highest_plasma_frequency_eV": 4.28, "resistivity_times_mean_free_path_along_best_axis_1e-16_ohm_m2": 14.1, "resistivity_times_mean_free_path_along_worst_axis_1e-16_ohm_m2": 55.7}, "ground_state": {"method": "r²SCAN", "program": "dft", "energy_above_hull_meV_per_atom": 49, "magnetic_order": "none"}, "notes_on_the_results": {"notes": ["The plasma frequency is 4.28 eV in the ab plane and 1.89 along c, with a root mean square of 3.66. On their own k-mesh, these sums have 0.38 states per eV and atom at the Fermi level.", "The resistivity times λ is 14.1 × 10⁻¹⁶ Ω m² in the ab plane and 55.7 along c, with a harmonic mean of 18.7."]}, "run_times": {"this_property": ["r²SCAN single point with band energies (10 atoms, 256 k-points, bands at 50 k-points): 22 s on 4 vCPUs (AMD EPYC).", "r²SCAN single point with band energies, 4 runs (10 atoms, 256 k-points): from 12 s (bands at 126 k-points) to 23 s (bands at 320 k-points) on 16 vCPUs (AMD EPYC), summing to 67 s.", "BoltzTraP2, band interpolation and Boltzmann transport, 3 runs (10 atoms, 7 bands): from 3 s (50 irreducible k-points) to 4 s (288 irreducible k-points) on 4 vCPUs (Intel Xeon), summing to 10 s.", "Together these used 20 vCPU-minutes."]}}